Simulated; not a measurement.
{"formula": "LaY3Te4", "space_group": "Cmmm", "property": "electric field gradients and quadrupole couplings", "method": {"name": "r²SCAN+rVV10", "program": "dft", "known_error": "In our tests on 74 crystals, 83 quadrupole couplings of various elements lay typically 10% from the measured ones, and within 25% four times in five, though small ones can be far off."}, "notes": ["The gradients are for atoms at rest. Vzz is the tensor's principal value of largest size. A coupling is the size of eQVzz/h, for the isotope's tabulated quadrupole moment Q (Stone, IAEA, INDC(NDS)-0833, 2021). A site's number counts its element's sites in the structure's order.", "Spin–orbit coupling is left out, which can move the gradients at and beside Te. In our tests it moved some heavy elements' by next to nothing, and Bi's in Bi₂Se₃ by over half."], "caution": "Some of these results are doubtful; see the notes after them.", "values": {"sites": {"La": {"Vzz_1e21_V_per_m2": 0.21, "asymmetry": 0.3, "Vzz_axis": "along b (towards a neighbouring Te)", "isotope": "139La", "quadrupole_coupling_size_MHz": 1.03, "highest_NQR_line_MHz": 0.219}, "Y1": {"Vzz_1e21_V_per_m2": 0.22, "asymmetry": 0.22}, "Y2": {"Vzz_1e21_V_per_m2": -0.28, "asymmetry": 0.45}, "Te1": {"Vzz_1e21_V_per_m2": 5.46, "asymmetry": 0.09}, "Te2": {"Vzz_1e21_V_per_m2": -5.43, "asymmetry": 0.11}}}, "structure": {"cell": {"a": 8.824, "b": 12.443, "c": 4.387}, "sites": [["La", "2a", 0, 0, 0], ["Y", "2b", 0.5, 0, 0], ["Y", "4f", 0.25, 0.25, 0.5], ["Te", "4h", 0.2613, 0, 0.5], ["Te", "4i", 0, 0.2556, 0]], "relaxed_in": "r²SCAN+rVV10", "starting_structure": "a calculated one from the Alexandria database"}, "ground_state": {"method": "r²SCAN+rVV10", "program": "dft", "energy_above_hull_meV_per_atom": 33, "magnetic_order": "none"}, "notes_on_the_results": {"notes": ["At La, a coarser mesh of k-points changes the gradient by 12%.", "At Y1, Y2, Te1 and Te2, a coarser mesh of k-points may change the gradient by up to a quarter, or by 0.04 × 10²¹ V/m² where it is small."]}, "run_times": {"this_property": ["r²SCAN+rVV10 single point with electric field gradients, 2 runs (8 atoms): 16 s (768 k-points) and 27 s (1,920 k-points) on 16 vCPUs (AMD EPYC)."]}}